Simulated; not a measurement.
{"formula": "Ba2NdCu2NbO8", "space_group": "P4/mmm", "property": "Bader charges", "method": {"name": "r²SCAN+U (U = 3 eV on Cu), with Bader's analysis of the density", "program": "our DFT code", "known_error": "In our tests on ten compounds of lanthanides with 4f in the core, our DFT code's charge on the lanthanide was 0.03 to 0.08 e higher than VASP's, and no other element's differed by more."}, "notes": ["A Bader charge is not an oxidation state: in a salt it's usually smaller, and in an alloy it also counts how the atoms share the space.", "Our own script averages the atoms' charges, and gives any maximum of the density on a bond between two like atoms of a non-metal or metalloid to those atoms.", "The remaining notes are on the crystal's structure and ground state.", "Nd is calculated as trivalent, with its 4f electrons held in the core, so their moment and levels are left out. Its PAW file is pslibrary's, regenerated with an added f projector that was set by agreement with VASP.", "In our tests on ten oxides and oxychlorides of divalent Cu, the gap in r²SCAN with a U missed measured ones by 0.4 eV on average, and was from 1.0 too narrow to 0.4 too wide.", "r²SCAN+U can choose the wrong magnetic order, or give one to a crystal that really has none."], "values": {"mean_charges_e": {"Ba": 1.59, "Nd": 2.2, "Cu": 1.1, "Nb": 2.86, "O": -1.3}, "mean_basin_volumes_Å3": {"Ba": 21.8, "Nd": 15.5, "Cu": 10.1, "Nb": 8.6, "O": 12.6}}, "structure": {"cell": {"a": 3.968, "c": 11.973}, "sites": [["Ba", "2g", 0, 0, 0.3047], ["Nd", "1a", 0, 0, 0], ["Cu", "2h", 0.5, 0.5, 0.1426], ["Nb", "1d", 0.5, 0.5, 0.5], ["O", "2e", 0, 0.5, 0.5], ["O", "2h", 0.5, 0.5, 0.3363], ["O", "4i", 0, 0.5, 0.1265]], "relaxed_in": "r²SCAN+U (U = 3 eV on Cu)", "starting_structure": "a calculated one from the Materials Project"}, "ground_state": {"method": "r²SCAN+U", "program": "our DFT code", "energy_above_hull_meV_per_atom": 0, "magnetic_order_without_4f_moments": "antiferromagnetic"}, "run_times": {"this_property": ["Our DFT code, r²SCAN+U single point with Bader charges (28 atoms, 100 k-points, spin-polarised): 33 s on 16 vCPUs (AMD EPYC)."]}}